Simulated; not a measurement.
{"material": "amorphous SiO₂/largely crystalline HfO₂ with an oxide layer of 75% Ba and 25% Rb", "family": "dipole layers between amorphous silica and largely crystalline hafnia", "design": {"dopant": "Ba", "codopant": "Rb", "share": 25}, "added_cations_1e14_per_cm2": {"Ba": 5.44, "Rb": 1.81}, "method": "Learned potentials made this structure. NEP89 quenched the two films, and PET-MAD relaxed them, and then, with every mass set to 25 u, melted the middle of the stack at 5000 K, held it at 3200 K for 4.5 ps, cooled it to 1400 K in 9 ps and then to 100 K, and relaxed it. r²SCAN at 500 eV (PAW, Γ point, dipole correction) then relaxed it for up to 12 steps, towards 0.12 eV/Å. Atoms tagged 0 stayed where the potentials put them, and those tagged 2 moved as one body. The undoped stacks' and crystalline oxides' values were calculated beforehand in the DFT code, with the same PAW files. A threshold shift is the vacuum step of a blank, which is the same stack with a layer of HfO₂, less this stack's.", "check_against_measurements": "This method missed its check: for six elements, differences between mean shifts were 0.32 V off, where 0.25 was allowed and predicting no change gives 0.44. That supports a large change's direction, and not its size. The other quantities are unchecked. No measured shift was compared for Ba. No measured shift was compared for Rb.", "limits": "There is no silicon channel, gate metal or fixed charge, and the layer was put at the interface by hand. The potentials have no explicit long-range electrostatics. PET-MAD's energies favour large dipoles more than r²SCAN's do, so it probably exaggerates differences between layers. The slab's free faces can set its gap. The melt's height is fixed by an assumed volume for each oxide, which the added thickness mostly repeats.", "note": "This is one small glass. Its step scatters from glass to glass by 0.6 to 1.2 V, depending on the layer, so only the mean of many is a prediction. A state's shares are as the DFT code divides it among the atoms, and another division would give other shares.", "zero_of_the_shifts": "The blank only adds HfO₂ to HfO₂, which should shift nothing, yet its vacuum step lies 0.26 ± 0.05 V from that of the stack with no layer, for an unknown cause. So the zero of these shifts is unsure by about that much, and those from the blank were mostly more negative than the measured ones.", "threshold_shift_of_all_cells_V": {"mean": -1.419, "standard_error": 0.091, "cells": 123, "mean_from_the_stack_with_no_layer": -1.155}, "r2SCAN": {"vacuum_step_hafnia_less_silica_eV": -0.876, "slab_gap_eV": 3.69, "highest_filled_state_shares": {"O": 0.95, "Si": 0.05, "Hf": 0.0, "Ba": 0.01, "Rb": 0.0}, "lowest_empty_state_shares": {"O": 0.42, "Si": 0.0, "Hf": 0.5, "Ba": 0.06, "Rb": 0.02}, "threshold_shift_V": -0.401, "largest_force_left_eV_per_angstrom": 0.103, "dopants": {"Ba": {"effective_coordination_number": 5.23, "oxygen_bond_angstrom": 2.676, "share_of_its_oxygens_on_Si": 0.73, "share_of_its_oxygens_on_Hf": 0.36}, "Rb": {"effective_coordination_number": 6.89, "oxygen_bond_angstrom": 3.013, "share_of_its_oxygens_on_Si": 0.69, "share_of_its_oxygens_on_Hf": 0.5}}, "Si_O_Si_bridges": 42, "oxygens_on_one_Si": 12, "O_O_bonds": 0}, "structure_from_the_learned_potentials": {"cell_angstrom": [10.5, 10.5, 30.0], "elements": "O O O O O O Si O Si Si Si O O O O O Si Si Si O O O O O O Si Si Si O O O Si O O O O Si O O O O Si O O O O Si Si O O Si Si O O Si O O O O O Si Si Si Si O O O Si O O O Si O O Hf O O Hf Hf Hf O O O Hf O O O O Hf O O O Hf O O Hf O O O O Hf O Hf O O Hf O O O O O O Hf Hf Hf O Hf Hf O O O Hf Hf O Hf O O O Hf O Hf O O O O O O O O Hf Hf O O Hf O Ba O O O Ba Ba O O Rb Ba Ba Ba O Rb", "tags": "010001100100101110101101100111011110100001101111011100001100000110101010222211121121122122122121222111221222211122111111122211121211212121222211111111111111111", "positions_angstrom": [[2.609, 7.785, 8.428], [5.419, 6.644, 11.743], [5.663, 5.964, 8.645], [4.306, 8.141, 6.48], [8.296, 1.01, 6.316], [9.605, 5.573, 14.777], [10.438, 4.855, 13.626], [8.242, 5.737, 7.64], [5.286, 4.387, 8.578], [1.604, 5.824, 11.316], [10.488, 8.053, 6.594], [6.395, 3.799, 7.569], [5.02, 2.74, 12.526], [2.153, 3.563, 5.86], [5.354, 3.644, 10.006], [1.206, 9.785, 9.743], [4.184, 6.559, 12.886], [8.825, 5.439, 6.153], [1.268, 8.2, 9.255], [3.838, 4.085, 7.916], [5.286, 1.03, 10.574], [3.037, 5.653, 12.016], [0.274, 1.742, 6.149], [1.216, 4.06, 14.134], [7.251, 9.855, 10.025], [6.728, 1.001, 6.646], [0.624, 3.317, 6.394], [7.948, 8.662, 13.625], [7.54, 6.945, 9.993], [0.423, 5.918, 12.427], [6.477, 1.127, 8.274], [5.96, 0.111, 9.412], [9.444, 8.718, 14.206], [9.544, 0.602, 10.915], [7.413, 2.508, 11.312], [6.797, 8.0, 7.664], [0.453, 3.499, 9.544], [1.538, 8.068, 6.076], [9.853, 0.628, 8.344], [2.889, 5.972, 6.404], [6.051, 10.086, 6.222], [2.177, 0.864, 16.385], [0.981, 1.978, 9.931], [4.785, 4.361, 5.5], [7.705, 7.278, 12.738], [1.432, 4.512, 10.36], [5.766, 2.534, 11.148], [0.148, 0.562, 9.736], [9.567, 6.902, 5.856], [9.446, 3.73, 10.102], [8.498, 9.792, 11.109], [7.012, 6.542, 11.48], [9.976, 4.324, 5.824], [4.895, 9.647, 8.544], [7.15, 6.618, 8.457], [6.222, 2.207, 5.662], [9.523, 8.604, 11.079], [1.436, 7.244, 10.553], [7.487, 4.775, 5.39], [0.604, 3.731, 7.948], [3.409, 4.463, 6.382], [5.507, 8.925, 7.226], [6.265, 3.812, 5.949], [8.494, 3.718, 11.438], [2.63, 1.941, 17.587], [0.049, 7.833, 8.245], [4.665, 5.732, 14.19], [2.859, 7.511, 6.844], [7.512, 4.996, 11.624], [9.984, 9.557, 6.244], [7.714, 9.915, 12.563], [9.77, 0.587, 6.737], [8.866, 3.509, 22.596], [1.873, 8.76, 22.602], [7.116, 10.173, 23.081], [3.616, 1.114, 24.61], [1.59, 7.177, 18.931], [3.754, 0.4, 18.699], [2.024, 3.235, 20.484], [5.368, 2.261, 24.184], [7.092, 6.248, 16.998], [8.928, 1.919, 18.525], [3.622, 8.805, 24.561], [0.017, 0.57, 18.756], [7.138, 4.65, 20.937], [1.869, 6.038, 22.793], [7.119, 6.364, 24.605], [7.077, 9.401, 20.859], [7.118, 4.923, 23.079], [1.869, 3.51, 22.598], [0.068, 4.599, 21.031], [5.371, 3.507, 22.597], [3.618, 10.173, 23.084], [5.556, 6.697, 19.618], [8.868, 8.758, 22.599], [7.116, 5.728, 18.842], [0.12, 6.364, 24.607], [5.367, 0.786, 22.795], [7.118, 1.115, 24.605], [7.12, 2.135, 20.349], [0.026, 5.979, 19.599], [1.729, 4.63, 19.082], [8.867, 2.261, 24.18], [3.62, 3.556, 24.555], [3.712, 2.155, 20.128], [1.87, 7.509, 24.185], [1.869, 0.788, 22.794], [0.118, 1.116, 24.608], [3.62, 6.362, 24.606], [6.907, 8.665, 14.851], [3.41, 7.457, 20.718], [3.705, 4.634, 20.859], [0.118, 10.175, 23.083], [3.619, 4.923, 23.079], [8.944, 8.73, 20.467], [9.246, 9.588, 18.662], [5.496, 3.255, 20.535], [3.34, 6.021, 19.257], [0.104, 7.446, 20.936], [8.999, 4.553, 18.919], [5.452, 1.23, 18.01], [5.369, 7.51, 24.181], [1.868, 2.261, 24.183], [0.118, 8.806, 24.558], [5.196, 8.533, 20.462], [3.667, 9.972, 20.913], [6.925, 2.923, 16.099], [8.868, 0.785, 22.793], [1.803, 8.681, 20.483], [5.367, 8.758, 22.596], [7.01, 2.314, 17.892], [1.816, 10.144, 19.097], [5.369, 6.035, 22.79], [0.335, 2.161, 20.173], [7.116, 8.806, 24.555], [8.691, 7.038, 19.304], [7.118, 3.557, 24.557], [4.821, 9.189, 18.665], [0.115, 3.557, 24.554], [0.118, 4.925, 23.08], [8.869, 7.51, 24.184], [8.869, 6.037, 22.793], [0.023, 10.009, 20.931], [8.922, 3.166, 20.383], [0.588, 0.588, 16.804], [2.495, 2.654, 12.612], [3.862, 5.858, 17.431], [3.548, 7.983, 13.272], [3.196, 10.139, 16.754], [4.063, 3.729, 16.155], [4.699, 7.936, 16.157], [9.434, 3.748, 12.775], [2.448, 1.43, 14.903], [5.156, 0.092, 13.64], [7.14, 4.935, 14.565], [8.984, 7.977, 16.537], [0.934, 8.744, 12.824], [5.967, 3.942, 18.649], [0.001, 3.481, 16.59]]}, "structure_after_r2SCAN": {"cell_angstrom": [10.5, 10.5, 30.0], "elements": "O O O O O O Si O Si Si Si O O O O O Si Si Si O O O O O O Si Si Si O O O Si O O O O Si O O O O Si O O O O Si Si O O Si Si O O Si O O O O O Si Si Si Si O O O Si O O O Si O O Hf O O Hf Hf Hf O O O Hf O O O O Hf O O O Hf O O Hf O O O O Hf O Hf O O Hf O O O O O O Hf Hf Hf O Hf Hf O O O Hf Hf O Hf O O O Hf O Hf O O O O O O O O Hf Hf O O Hf O Ba O O O Ba Ba O O Rb Ba Ba Ba O Rb", "tags": "010001100100101110101101100111011110100001101111011100001100000110101010222211121121122122122121222111221222211122111111122211121211212121222211111111111111111", "positions_angstrom": [[2.609, 7.785, 8.428], [5.46, 6.432, 11.599], [5.663, 5.964, 8.645], [4.306, 8.141, 6.48], [8.296, 1.01, 6.316], [9.533, 5.073, 14.67], [10.492, 4.566, 13.511], [8.242, 5.737, 7.64], [5.286, 4.387, 8.578], [1.571, 5.74, 11.288], [10.488, 8.053, 6.594], [6.395, 3.799, 7.569], [4.915, 2.676, 12.506], [2.153, 3.563, 5.86], [5.359, 3.622, 10.002], [1.225, 9.756, 9.744], [4.199, 6.323, 12.685], [8.825, 5.439, 6.153], [1.258, 8.158, 9.272], [3.838, 4.085, 7.916], [5.212, 1.009, 10.533], [3.062, 5.465, 11.796], [0.274, 1.742, 6.149], [1.295, 3.753, 13.982], [7.239, 9.859, 10.045], [6.728, 1.001, 6.646], [0.624, 3.317, 6.394], [7.982, 8.509, 13.583], [7.59, 6.916, 9.97], [0.49, 5.792, 12.497], [6.477, 1.127, 8.274], [5.955, 0.102, 9.407], [9.488, 8.436, 14.121], [9.531, 0.584, 10.919], [7.338, 2.417, 11.351], [6.797, 8.0, 7.664], [0.381, 3.408, 9.496], [1.538, 8.068, 6.076], [9.853, 0.628, 8.344], [2.889, 5.972, 6.404], [6.051, 10.086, 6.222], [1.809, 0.243, 15.825], [0.976, 1.914, 9.894], [4.785, 4.361, 5.5], [7.694, 7.154, 12.682], [1.264, 4.437, 10.364], [5.697, 2.483, 11.136], [0.128, 0.493, 9.736], [9.567, 6.902, 5.856], [9.32, 3.515, 9.901], [8.509, 9.745, 11.104], [7.061, 6.42, 11.418], [9.976, 4.324, 5.824], [4.895, 9.647, 8.544], [7.15, 6.618, 8.457], [6.222, 2.207, 5.662], [9.558, 8.587, 10.982], [1.399, 7.175, 10.552], [7.487, 4.775, 5.39], [0.604, 3.731, 7.948], [3.409, 4.463, 6.382], [5.507, 8.925, 7.226], [6.265, 3.812, 5.949], [8.501, 3.552, 11.307], [2.376, 1.372, 16.896], [0.049, 7.833, 8.245], [4.642, 5.428, 13.956], [2.859, 7.511, 6.844], [7.633, 4.894, 11.522], [9.984, 9.557, 6.244], [7.767, 9.807, 12.574], [9.77, 0.587, 6.737], [8.509, 2.743, 22.132], [1.516, 7.994, 22.138], [6.76, 9.408, 22.617], [3.26, 0.348, 24.146], [1.211, 6.498, 18.464], [3.409, -0.219, 18.101], [1.674, 2.54, 20.01], [5.011, 1.495, 23.72], [6.814, 5.584, 16.568], [8.558, 1.171, 18.096], [3.265, 8.04, 24.097], [-0.327, -0.145, 18.31], [6.769, 3.919, 20.466], [1.513, 5.272, 22.329], [6.762, 5.599, 24.141], [6.729, 8.693, 20.406], [6.761, 4.158, 22.616], [1.512, 2.745, 22.134], [-0.276, 3.852, 20.56], [5.015, 2.741, 22.133], [3.261, 9.407, 22.62], [5.226, 6.034, 19.17], [8.511, 7.992, 22.135], [6.753, 5.022, 18.398], [-0.237, 5.599, 24.143], [5.01, 0.021, 22.331], [6.762, 0.35, 24.142], [6.725, 1.421, 19.845], [-0.33, 5.266, 19.163], [1.387, 3.94, 18.61], [8.511, 1.496, 23.717], [3.263, 2.79, 24.091], [3.36, 1.462, 19.544], [1.514, 6.744, 23.721], [1.512, 0.022, 22.33], [-0.239, 0.35, 24.144], [3.264, 5.597, 24.142], [6.948, 8.48, 14.808], [3.056, 6.751, 20.248], [3.35, 3.91, 20.397], [-0.238, 9.409, 22.62], [3.262, 4.158, 22.615], [8.592, 7.997, 20.019], [8.943, 8.842, 18.231], [5.135, 2.568, 20.058], [2.97, 5.354, 18.797], [-0.233, 6.719, 20.49], [8.632, 3.823, 18.468], [5.157, 0.443, 17.32], [5.012, 6.744, 23.717], [1.512, 1.495, 23.719], [-0.239, 8.04, 24.095], [4.833, 7.865, 20.003], [3.284, 9.242, 20.499], [6.785, 2.227, 15.617], [8.512, 0.019, 22.329], [1.465, 8.003, 20.007], [5.01, 7.993, 22.132], [6.66, 1.605, 17.404], [1.507, 9.488, 18.615], [5.012, 5.27, 22.327], [0.005, 1.45, 19.683], [6.759, 8.041, 24.092], [8.32, 6.297, 18.916], [6.762, 2.792, 24.093], [4.427, 8.558, 18.225], [-0.241, 2.792, 24.09], [-0.238, 4.16, 22.616], [8.512, 6.744, 23.72], [8.513, 5.271, 22.329], [-0.313, 9.282, 20.468], [8.563, 2.425, 19.911], [0.263, -0.026, 16.376], [2.374, 2.284, 12.258], [3.554, 5.347, 16.991], [3.569, 7.724, 13.139], [2.824, 9.513, 16.197], [3.566, 3.432, 15.548], [4.647, 7.453, 15.802], [9.582, 3.503, 12.526], [1.912, 0.64, 14.256], [5.352, 0.144, 14.031], [6.978, 4.341, 14.258], [8.923, 7.203, 16.213], [1.061, 8.763, 12.892], [5.599, 3.236, 18.15], [-0.47, 2.678, 16.109]]}, "run_times": ["melt and quench of 2 cells with the learned potential PET-MAD, 64 runs (159 atoms): 1,761 to 6,635 s each on 4 vCPUs (AMD EPYC, Intel Xeon).", "r²SCAN relaxation, 123 runs (159 atoms): 126 to 4,817 s each on 16 vCPUs (AMD EPYC, Intel Xeon).", "HSE06 single point, 4 runs (159 atoms): 655 to 1,001 s each on 16 vCPUs (Intel Xeon)."]}